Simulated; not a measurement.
{"formula": "Sc2Te3", "space_group": "Fddd", "property": "point defect", "of": {"defect": "interstitial Sc"}, "method": {"name": "HSE06 supercell at one k-point, with the atoms relaxed from where r²SCAN+rVV10 left them after a search in PBEsol, and corrected for its size, with r²SCAN+rVV10's changes of energy in a larger supercell of 120 atoms", "program": "VASP 6.6.1, with our DFT code for the band gap and the permittivities, and pydefect 0.10.1 for the correction", "known_error": "This sort of defect wasn't checked systematically, but donors' levels deeper than 0.1 eV were 0.3 eV from measured ones on average, and anion vacancies' 0.5 eV; those tests had no larger supercell and no relaxation in the hybrid."}, "notes": ["Where Sc has a partly filled d or f shell, its levels are less sure, since its starting structures and spins come from semilocal functionals, and a hybrid too can misplace such a shell.", "Each charge's spin was chosen at a k-point that splits degenerate levels, and in PBEsol unless another came close there, so a higher one may be the true one. Only its likeliest places were calculated, so a lower one may have been missed. Only the nearest neighbours are listed, so longer bonds may be left out.", "The remaining notes are on the crystal's structure and ground state.", "With spin–orbit coupling a gap in r²SCAN+rVV10 is usually too narrow, so it needn't be nearer the real one than the gap without."], "caution": "Some of these results are doubtful; see the notes after them.", "structure": {"origin_choice": 2, "cell": {"a": 8.255, "b": 11.661, "c": 24.681}, "sites": [["Sc", "16g", 0.125, 0.125, 0.0428], ["Sc", "16g", 0.125, 0.125, 0.3746], ["Te", "16e", 0.378, 0.125, 0.125], ["Te", "32h", 0.1247, 0.3749, 0.5419]], "relaxed_in": "r²SCAN+rVV10", "starting_structure": "a measured one from the Crystallography Open Database"}, "values": {"host_band_gap_eV": 0.61, "stable_charges": null, "transition_levels": [{"charges": "+3/+2", "above_valence_band_eV": null, "below_conduction_band_eV": null}, {"charges": "+2/+1", "above_valence_band_eV": null, "below_conduction_band_eV": null}, {"charges": "+1/0", "above_valence_band_eV": null, "below_conduction_band_eV": null}]}, "ground_state": {"method": "r²SCAN+rVV10", "program": "our DFT code", "energy_above_hull_meV_per_atom": 0, "magnetic_order": "none"}, "notes_on_the_results": {"notes": ["Charges from +3 to +1 were calculated, in a supercell of 60 atoms whose images lie 11.7 Å apart. There, at one mean-value k-point, away from Γ, VASP relaxed 13 defect structures with PBEsol, and then, with r²SCAN+rVV10, the best at each charge that the defect held. A relaxation stops, often at its first step in the second functional, once it is predicted to gain under 4 meV more in the first or 8 meV in the second, and that gain is counted. One that runs out of steps may have up to 50 meV left. The size correction (after Kumagai and Oba) uses a static permittivity of 22 to 23 by axis, from our DFT code's perturbation theory with r²SCAN. That functional gives this crystal a direct gap of only 0.26 eV, so the permittivity is a rough one, from a coarse k-mesh that avoids the points of high symmetry.", "VASP then relaxed the perfect cell and three of the defect's structures in HSE06, on the same lattice but without dispersion forces. The perfect cell's atoms moved by up to 0.02 Å, which gained 0.02 eV, and the defect's structures were given the same moves beforehand. The valence-band top is the perfect cell's highest level, moved by r²SCAN's step from its k-point to the true top. The gap of 0.61 eV is HSE06's by our DFT code on r²SCAN's structure, plus the 0.01 eV by which relaxing widened it at the cell's k-point. Spin–orbit coupling is left out, and may narrow that gap by up to a few tenths of an eV.", "A carrier is widely spread in the hybrid. In so small a cell its exchange with itself and the size correction then make its level too deep, so that isn't settled.", "With r²SCAN+rVV10, VASP also relaxed the states that are stable or nearly so in a larger supercell, of 120 atoms whose images lie 16.0 Å apart, and corrected them likewise. That changed their energies by +0.07 eV at +3, +0.07 eV at +2 and +0.07 eV at +1. HSE06 wasn't run in that cell, and its energies at those charges are given the same changes.", "As the Fermi level rises through the gap, the defect's charge seems to go from +3 to +2, then +1, then 0. (+3/+2) isn't settled, and came out 0.51 eV above the valence-band top and 0.09 eV below the conduction-band bottom. (+2/+1) isn't settled: at a charge of +1, a further electron may well be held like the one before it, but this method can't show by how much. (+1/0) isn't settled: at a charge of +1, a further electron may well be held like the one before it, but this method can't show by how much. It isn't known whether the defect can turn negative.", "Counting from the valence-band top, the study from r²SCAN+rVV10's energies, in HSE06's gap of 0.60 eV on r²SCAN's structure, has (+3/+2) shallow, about 0.089 eV from the conduction-band bottom by a hydrogen-like model; (+2/+1) shallow, about 0.04 eV from the conduction-band bottom by a hydrogen-like model; (+1/0) shallow, under 0.01 eV from the conduction-band bottom by a hydrogen-like model.", "At a charge of +3, it has 6 Te at 2.88 Å. At a charge of +2, with one unpaired electron and 42% of the atoms' spin on four Sc, it has 6 Te at 2.90 Å.", "The defect's own relaxation in HSE06 gained 0.02 eV at +3, 0.00 eV at +2 and 0.01 eV at +1. At a charge of +2 a carrier has a wide orbital, which in so small a cell gains up to 0.07 eV too much by exchange with itself, so it may be bound that much less.", "These further numbers aren't settled. By HSE06's own states, at +3, +2 and +1, (+2/+1) lies 0.05 eV inside the conduction band. The energy of so spread an electron depends on the cell. At its one k-point, the perfect crystal's lowest empty level lies 0.38 eV above the conduction-band bottom, and the electron gains up to 0.07 eV by exchange with itself.", "Another form of this crystal is 1 meV per atom lower, so this one may be unstable to a distortion that this supercell can't hold.", "The remaining notes are on the crystal's structure and ground state.", "In r²SCAN+rVV10, a gap as narrow as this crystal's is often half the real one, or less."]}, "run_times": {"this_property": ["Our DFT code, r²SCAN single point (20 atoms, 25 k-points): 12 s on 4 vCPUs (AMD EPYC).", "Our DFT code, r²SCAN single point (20 atoms, 96 k-points): 12 s on 16 vCPUs (AMD EPYC).", "Our DFT code, r²SCAN single point with band energies, 2 runs (20 atoms, 48 k-points): 14 s (bands at 18 k-points) and 26 s (bands at 63 k-points) on 16 vCPUs (AMD EPYC).", "Our DFT code, HSE06 single point with band energies, 2 runs (20 atoms, 32 k-points): 2.6 min (bands at 4 k-points) and 3.7 min (bands at 1 k-point) on 32 vCPUs (AMD EPYC).", "Our DFT code, r²SCAN single point with band energies (20 atoms, 32 k-points, bands at 4 k-points): 3 s on one H100 GPU.", "Our DFT code, r²SCAN DFPT permittivity and Born charges with their ground state (20 atoms, 15 k-points): 76 s on one H100 GPU.", "Our DFT code, r²SCAN DFPT Γ-point phonons with their ground state (20 atoms, 15 k-points): 39 min on 16 vCPUs (AMD EPYC).", "pydefect, finite-size charge corrections, 22 runs: 2 to 3 s each on 4 vCPUs, summing to 49 s.", "Its runs, timed or not, include those on the perfect crystal, and the semilocal search for the defect's structures."]}}